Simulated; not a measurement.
{"formula": "ZrTa2Mn3", "space_group": "P4/mmm", "property": "electric field gradients and quadrupole couplings", "method": {"name": "r²SCAN", "program": "dft", "known_error": "In our tests on 74 crystals, none a known magnet or with a U, 83 quadrupole couplings lay typically 10% from the measured ones, but small ones can be far off, and in four salts with nearly degenerate d orbitals Fe's Mössbauer splittings were mostly 1.6 to 3 times too large."}, "notes": ["The gradients are for atoms at rest. Vzz is the tensor's principal value of largest size. A coupling is the size of eQVzz/h, for the isotope's tabulated quadrupole moment Q (Stone, IAEA, INDC(NDS)-0833, 2021). A site's number counts its element's sites in the structure's order.", "Spin–orbit coupling is left out, which can move the gradients at and beside Ta. In our tests it moved some heavy elements' by next to nothing, and Bi's in Bi₂Se₃ by over half.", "The gradients are those of the magnetic state, whose order, uneven filling of the orbitals or slight distortion can give a site a gradient or an asymmetry that the structure's symmetry forbids. Where it makes a site's atoms differ, the largest is given. An NQR line leaves out the hyperfine field of that order, which would split it."], "caution": "Some of these results are doubtful; see the notes after them.", "structure": {"cell": {"a": 3.079, "c": 9.31}, "sites": [["Zr", "1a", 0, 0, 0], ["Ta", "2g", 0, 0, 0.336], ["Mn", "1d", 0.5, 0.5, 0.5], ["Mn", "2h", 0.5, 0.5, 0.1796]], "relaxed_in": "r²SCAN", "starting_structure": "a calculated one from the Alexandria database"}, "values": {"sites": {"Zr": {"Vzz_1e21_V_per_m2": -3.58, "asymmetry": 0.0, "isotope": "91Zr", "quadrupole_coupling_size_MHz": 15.2, "highest_NQR_line_MHz": 4.56}, "Ta": {"Vzz_1e21_V_per_m2": 1.86, "asymmetry": 0.0, "isotope": "181Ta", "quadrupole_coupling_size_MHz": 143, "highest_NQR_line_MHz": 30.6}, "Mn1": {"Vzz_1e21_V_per_m2": -1.12, "asymmetry": 0.0, "Vzz_axis": "along c", "isotope": "55Mn", "quadrupole_coupling_size_MHz": 8.91, "highest_NQR_line_MHz": 2.67}, "Mn2": {"Vzz_1e21_V_per_m2": 1.14, "asymmetry": 0.0, "Vzz_axis": "along c", "isotope": "55Mn", "quadrupole_coupling_size_MHz": 9.1, "highest_NQR_line_MHz": 2.73}}}, "ground_state": {"method": "r²SCAN", "program": "dft", "energy_above_hull_meV_per_atom": 102, "magnetic_order": "ferromagnetic", "kind_of_order_is_decided_in_this_method": false}, "notes_on_the_results": {"notes": ["By Löwdin's projections, Mn1's d orbitals hold 5.98 electrons, and dxy + dx²−y² − (dxz + dyz)/2 − dz² is 0.00, with z along the axis of Vzz; Mn2's d orbitals hold 6.00 electrons, and dxy + dx²−y² − (dxz + dyz)/2 − dz² is +0.01, with z along the axis of Vzz. These counts move charge from anions to cations, so they compare only between sites with like neighbours, and to about 0.03 electron. A positive imbalance makes Vzz more positive, but uneven p orbitals, which aren't counted, often outweigh it.", "At Zr and Ta, a coarser mesh of k-points may change the gradient by up to a quarter, or by 0.04 × 10²¹ V/m² where it is small.", "The remaining notes are on the crystal's structure and ground state.", "The magnetic order is undecided, since the lowest states are too close to rank with confidence. DFT often gives a metal weak moments that the real one lacks, so this one's may not be real."]}, "run_times": {"this_property": ["r²SCAN single point with electric field gradients, 2 runs (6 atoms, spin-polarised): 36 s (2,250 k-points) and 45 s (4,332 k-points) on 16 vCPUs (AMD EPYC).", "r²SCAN single point (6 atoms, 1,024 k-points, spin-polarised): 81 s on 4 vCPUs (AMD EPYC).", "Together these used 27 vCPU-minutes."]}}